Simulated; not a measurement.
{"material": "amorphous Si₀.₈Mg₀.₂O₁.₈ on InGaP₂", "family": "amorphous insulators on silicon, germanium and other cubic channels", "design": {"channel": "InGaP2", "host": "Si", "guest": "Mg", "share": 0.2, "nitrogen": 0}, "what": "one cell of amorphous Si₀.₈Mg₀.₂O₁.₈", "formula": "Mg8O72Si32", "method": "Quenched from the melt with the learned potential PET-MAD, which also gave the vibrations, and relaxed with its cell in r²SCAN (our DFT code). The gap with vibrations is from one snapshot, so its difference from the gap at rest is noisy. A gap is at Γ. It passes over one filled level for every 20 anions, and up to as many empty ones that are spread over fewer than ten atoms. The optical permittivity is from r²SCAN in VASP.", "check_against_measurements": {"summary": "This method failed its check, against internal photoemission from one group on 12 channels and photoemission from seven groups on silicon. Between channels, a change in the insulator's conduction edge over the channel's valence edge was 0.68 eV off (root mean square), where 0.5 was allowed and predicting no change gives 0.70. A change of insulator was 0.69 eV off for electrons, against 0.64, and 0.87 for holes, against 0.92. Without silica, both were about twice as far off as predicting no change. Against internal photoemission, the conduction edges of insulators other than silica lay 0.5 eV too low on silicon, on average, and 0.5 eV too high on germanium. Barriers for holes were 0.7 eV too high on average, and Al₂O₃'s and HfO₂'s on silicon 0.9 to 2.3 eV too high. Nine of the alloy channels weren't compared, SiGe among them. The channel's gap, which the barrier for electrons subtracts, is unchecked, as are the density, the permittivity and the bonds.", "properties": {}}, "caveats": ["By our own rule, a cell is partly crystallised if its cations' strongest Bragg peak is over half a perfect crystal's. Glassy ones have 0.15 to 0.4 of it, and some lie between.", "The hybrid's gaps of these glasses can miss those of real films by about 2 eV either way. Silica's is 9.9 eV against a measured 8.9 (Afanas'ev and Stesmans, 2000)."], "quench_ps": 13.8, "partly_crystallised": false, "density_g_cm3": 2.156, "optical_permittivity_zz": 2.106, "gap_ev": {"r2scan": 4.944, "hse06": 6.016, "dielectric_dependent_pbe0": 9.048, "dielectric_dependent_pbe0_with_vibrations": 8.796}, "cations": {"Mg": {"anions_around": 3.875, "median_bond_angstrom": 1.953}, "Si": {"anions_around": 3.969, "median_bond_angstrom": 1.623}}, "largest_force_left_ev_angstrom": 0.023, "structure_from_learned_potential": {"lattice_angstrom": [[12.004, 0.0, 0.0], [0.0, 12.004, 0.0], [0.0, 0.0, 12.004]], "sites_fractional": [["Si", 0.7593, 0.3461, 0.8208], ["Mg", 0.2368, 0.4756, 0.5574], ["O", 0.5964, 0.8412, 0.0744], ["Si", 0.9388, 0.2156, 0.4495], ["O", 0.0714, 0.2438, 0.4583], ["O", 0.5065, 0.635, 0.5843], ["Si", 0.1115, 0.3728, 0.7931], ["Si", 0.8731, 0.908, 0.2521], ["Si", 0.5698, 0.9752, 0.0648], ["O", 0.1274, 0.0637, 0.992], ["Si", 0.9027, 0.5829, 0.3209], ["O", 0.3099, 0.9376, 0.9851], ["O", 0.3165, 0.9043, 0.3915], ["O", 0.5273, 0.4969, 0.7559], ["O", 0.5206, 0.8773, 0.3284], ["O", 0.3526, 0.7813, 0.2128], ["O", 0.689, 0.0331, 0.0778], ["O", 0.0341, 0.8156, 0.7075], ["O", 0.6115, 0.6757, 0.2065], ["Si", 0.6588, 0.5715, 0.287], ["O", 0.9228, 0.4528, 0.3386], ["O", 0.1776, 0.9, 0.1525], ["O", 0.1883, 0.9964, 0.7205], ["Si", 0.2039, 0.2409, 0.4427], ["O", 0.7848, 0.7241, 0.077], ["Si", 0.2573, 0.5624, 0.8283], ["O", 0.1907, 0.6943, 0.0824], ["O", 0.4097, 0.6995, 0.4035], ["O", 0.9068, 0.247, 0.3225], ["O", 0.1666, 0.5084, 0.3412], ["O", 0.4888, 0.016, 0.1662], ["Si", 0.6854, 0.7778, 0.1529], ["Si", 0.7349, 0.0952, 0.1921], ["Si", 0.1166, 0.7191, 0.9703], ["O", 0.7837, 0.3903, 0.9447], ["O", 0.1977, 0.4711, 0.7401], ["Si", 0.6575, 0.7146, 0.8528], ["Si", 0.3193, 0.2522, 0.872], ["O", 0.266, 0.4439, 0.1536], ["Mg", 0.149, 0.7287, 0.6389], ["Mg", 0.7337, 0.3563, 0.1053], ["Si", 0.4011, 0.8138, 0.3351], ["O", 0.3819, 0.4916, 0.4818], ["O", 0.9013, 0.0907, 0.4693], ["O", 0.9495, 0.8342, 0.1645], ["O", 0.8563, 0.0352, 0.213], ["Mg", 0.4205, 0.3358, 0.5014], ["O", 0.4056, 0.3208, 0.7965], ["O", 0.3628, 0.0151, 0.5785], ["Si", 0.3428, 0.4267, 0.0427], ["Mg", 0.933, 0.4375, 0.994], ["O", 0.2627, 0.3104, 0.5423], ["O", 0.6426, 0.6273, 0.9463], ["O", 0.3922, 0.9344, 0.7784], ["Mg", 0.8671, 0.8714, 0.7344], ["Si", 0.194, 0.4038, 0.2584], ["O", 0.9265, 0.8982, 0.3737], ["Si", 0.9476, 0.353, 0.2505], ["Si", 0.307, 0.9356, 0.6737], ["O", 0.468, 0.4528, 0.0659], ["Si", 0.3898, 0.9976, 0.8962], ["O", 0.9879, 0.6788, 0.9979], ["O", 0.0549, 0.4183, 0.9013], ["O", 0.9338, 0.6137, 0.1922], ["O", 0.2984, 0.5079, 0.9407], ["O", 0.9823, 0.0168, 0.7596], ["O", 0.0537, 0.9604, 0.546], ["O", 0.0273, 0.3418, 0.6925], ["O", 0.8426, 0.2429, 0.7757], ["O", 0.7577, 0.7891, 0.8204], ["Si", 0.4829, 0.6161, 0.7146], ["Si", 0.4666, 0.5935, 0.4626], ["O", 0.2419, 0.1133, 0.4285], ["O", 0.2548, 0.3077, 0.3327], ["O", 0.8129, 0.4275, 0.7194], ["O", 0.5147, 0.9992, 0.9455], ["O", 0.1663, 0.7253, 0.3035], ["Si", 0.2195, 0.7762, 0.1889], ["O", 0.3167, 0.301, 0.9967], ["Si", 0.5231, 0.361, 0.7378], ["Mg", 0.1012, 0.098, 0.8409], ["O", 0.6567, 0.0553, 0.2991], ["Si", 0.1259, 0.6292, 0.39], ["O", 0.6712, 0.48, 0.1909], ["Si", 0.0641, 0.9451, 0.6808], ["O", 0.1635, 0.6558, 0.8585], ["O", 0.9912, 0.6453, 0.3997], ["O", 0.8783, 0.2902, 0.5464], ["O", 0.2746, 0.8177, 0.6291], ["Si", 0.9155, 0.7168, 0.1073], ["O", 0.8418, 0.9061, 0.5824], ["O", 0.8912, 0.3787, 0.1339], ["Si", 0.1786, 0.9475, 0.0235], ["O", 0.4509, 0.0778, 0.3823], ["O", 0.7494, 0.8477, 0.2476], ["O", 0.1672, 0.6216, 0.5191], ["O", 0.1146, 0.8504, 0.9489], ["Si", 0.3415, 0.0254, 0.4462], ["O", 0.5263, 0.325, 0.612], ["O", 0.5691, 0.5492, 0.3847], ["Mg", 0.5798, 0.5583, 0.0721], ["O", 0.723, 0.2224, 0.1752], ["O", 0.1887, 0.2593, 0.8181], ["Si", 0.9243, 0.9598, 0.4959], ["O", 0.7738, 0.6126, 0.3454], ["O", 0.5492, 0.7178, 0.7741], ["O", 0.6289, 0.3159, 0.81], ["Si", 0.5317, 0.01, 0.2961], ["O", 0.0791, 0.3484, 0.2197], ["O", 0.3494, 0.6184, 0.7472], ["Si", 0.8929, 0.3235, 0.6751], ["O", 0.3456, 0.1224, 0.871]]}, "structure_after_r2scan": {"lattice_angstrom": [[12.222, 0.16, 0.423], [0.16, 12.453, -0.12], [0.423, -0.12, 11.379]], "sites_fractional": [["Si", 0.7637, 0.3513, 0.818], ["Mg", 0.2224, 0.4796, 0.5422], ["O", 0.6062, 0.8459, 0.0666], ["Si", 0.9608, 0.2135, 0.4448], ["O", 0.0874, 0.2162, 0.4765], ["O", 0.5253, 0.6213, 0.5748], ["Si", 0.1203, 0.3868, 0.7948], ["Si", 0.8652, 0.8941, 0.2543], ["Si", 0.5705, 0.9743, 0.0608], ["O", 0.0975, 0.0527, 0.0361], ["Si", 0.891, 0.568, 0.2994], ["O", 0.3034, 0.9785, 0.0276], ["O", 0.3185, 0.906, 0.4017], ["O", 0.5389, 0.4915, 0.7578], ["O", 0.5202, 0.8601, 0.3264], ["O", 0.3469, 0.7759, 0.2184], ["O", 0.683, 0.0384, 0.0661], ["O", 0.0108, 0.822, 0.711], ["O", 0.6231, 0.6715, 0.1859], ["Si", 0.6562, 0.5686, 0.2645], ["O", 0.9068, 0.4417, 0.3148], ["O", 0.1676, 0.8893, 0.1795], ["O", 0.1537, 0.9956, 0.7441], ["Si", 0.213, 0.2374, 0.4356], ["O", 0.7957, 0.7375, 0.0539], ["Si", 0.2646, 0.5654, 0.8214], ["O", 0.194, 0.697, 0.0824], ["O", 0.4034, 0.7025, 0.4173], ["O", 0.9628, 0.2453, 0.3078], ["O", 0.1628, 0.4988, 0.3635], ["O", 0.4927, 0.0092, 0.1783], ["Si", 0.6893, 0.7757, 0.142], ["Si", 0.7361, 0.0778, 0.1896], ["Si", 0.1314, 0.7321, 0.967], ["O", 0.7636, 0.3977, 0.9525], ["O", 0.2045, 0.4801, 0.7335], ["Si", 0.6611, 0.7114, 0.8449], ["Si", 0.3248, 0.2637, 0.8732], ["O", 0.291, 0.4627, 0.1681], ["Mg", 0.1344, 0.7288, 0.6645], ["Mg", 0.7483, 0.3314, 0.122], ["Si", 0.3982, 0.8099, 0.3415], ["O", 0.3765, 0.5008, 0.4856], ["O", 0.8997, 0.103, 0.4576], ["O", 0.9509, 0.81, 0.1782], ["O", 0.8525, 0.0093, 0.1923], ["Mg", 0.4212, 0.3511, 0.5047], ["O", 0.4197, 0.319, 0.7907], ["O", 0.3294, 0.019, 0.6001], ["Si", 0.3549, 0.4399, 0.038], ["Mg", 0.9188, 0.455, 0.9973], ["O", 0.267, 0.3175, 0.5279], ["O", 0.6845, 0.6123, 0.9191], ["O", 0.3563, 0.9384, 0.8039], ["Mg", 0.8414, 0.8925, 0.7456], ["Si", 0.197, 0.4122, 0.2533], ["O", 0.9115, 0.9039, 0.3809], ["Si", 0.9669, 0.3494, 0.2279], ["Si", 0.2761, 0.9371, 0.6969], ["O", 0.4801, 0.4619, 0.0339], ["Si", 0.3789, 0.0148, 0.9146], ["O", 0.0035, 0.6984, 0.9804], ["O", 0.0481, 0.439, 0.9011], ["O", 0.9189, 0.5946, 0.1563], ["O", 0.2927, 0.5137, 0.9415], ["O", 0.9495, 0.0085, 0.7859], ["O", 0.0328, 0.9754, 0.5548], ["O", 0.0436, 0.3561, 0.6872], ["O", 0.861, 0.2575, 0.7802], ["O", 0.7341, 0.8077, 0.8199], ["Si", 0.4954, 0.6053, 0.7123], ["Si", 0.4631, 0.5938, 0.4573], ["O", 0.2704, 0.1206, 0.4141], ["O", 0.2326, 0.3006, 0.311], ["O", 0.8243, 0.4331, 0.7197], ["O", 0.5059, 0.9995, 0.9457], ["O", 0.1618, 0.7115, 0.3157], ["Si", 0.2168, 0.7694, 0.2004], ["O", 0.3243, 0.3167, 0.0036], ["Si", 0.5356, 0.3614, 0.7289], ["Mg", 0.0528, 0.0683, 0.8847], ["O", 0.6609, 0.0305, 0.3024], ["Si", 0.1077, 0.6208, 0.3985], ["O", 0.6822, 0.4708, 0.1718], ["Si", 0.0391, 0.9468, 0.6927], ["O", 0.1776, 0.6679, 0.8446], ["O", 0.9772, 0.6265, 0.3783], ["O", 0.8995, 0.2999, 0.5398], ["O", 0.2518, 0.8227, 0.6478], ["Si", 0.917, 0.7138, 0.0931], ["O", 0.819, 0.9427, 0.5945], ["O", 0.9053, 0.3441, 0.1101], ["Si", 0.1745, 0.952, 0.0543], ["O", 0.4678, 0.0526, 0.4143], ["O", 0.7465, 0.8346, 0.2493], ["O", 0.1343, 0.6222, 0.5353], ["O", 0.1441, 0.8591, 0.9536], ["Si", 0.3431, 0.0228, 0.4594], ["O", 0.5403, 0.3344, 0.5932], ["O", 0.5549, 0.5469, 0.3582], ["Mg", 0.6256, 0.5024, 0.0137], ["O", 0.7361, 0.2027, 0.196], ["O", 0.2027, 0.2858, 0.8226], ["Si", 0.9095, 0.9792, 0.5007], ["O", 0.7646, 0.6017, 0.3328], ["O", 0.5494, 0.7044, 0.7803], ["O", 0.6412, 0.3154, 0.7953], ["Si", 0.5381, 0.9893, 0.3082], ["O", 0.0884, 0.3906, 0.1863], ["O", 0.3635, 0.6118, 0.74], ["Si", 0.9138, 0.3357, 0.6738], ["O", 0.3474, 0.1365, 0.8792]]}, "run_times": ["r²SCAN and HSE06 on the channel's crystal in our DFT code (8 atoms): 85 s on 16 vCPUs (Intel Xeon).", "melt, quench and vibrations of the glass with PET-MAD, 6 runs (112 atoms): 4,597 to 8,632 s each on 4 vCPUs (AMD EPYC).", "r²SCAN relaxation of the glass in our DFT code, 6 runs (112 atoms): 106 to 1,488 s each on 16 vCPUs (AMD EPYC, Intel Xeon).", "levels of the glass in our DFT code, once with HSE06 and twice with dielectric-dependent PBE0, 6 runs (112 atoms): 199 to 477 s each on 16 vCPUs (AMD EPYC, Intel Xeon).", "melt and quench of the insulator on the channel with PET-MAD, 10 runs (254 atoms): 724 to 1,937 s each on 16 vCPUs (AMD EPYC, Intel Xeon).", "r²SCAN relaxation of the stack in our DFT code, 10 runs (254 atoms): 180 to 504 s each on 16 vCPUs (AMD EPYC)."]}